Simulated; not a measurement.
{"series": "Loss of a proton from Mg(II) with 1 × sulfate, at a net charge of q", "what_changes": "the net charge q, by protons", "about": "These values are gathered from the members' own records, and the series may have further members that aren't given here. A pair of members is compared in the methods that have both. The methods disagree on it if two put it in opposite orders, each by more than any stated margin, and it's otherwise too close to tell if one is within that margin. Signs are counted likewise. A percentage is null where the mean size is within the margin. Agreement between methods doesn't show that they're right.", "quantities": [{"quantity": "pKa, with 12 outer waters", "methods_and_checks": ["Single points in def2-TZVPD and SMD water, with any CCSD(T) in a local approximation (DLPNO) and near its basis limit, on B3LYP-D4's structures and vibrations of the lowest forms that a learned potential proposed, at 25 °C. Any CCSD(T) has ωB97M-V's outer waters. All methods share their arrangements, which scatter by about 6 kJ/mol a solute, so small differences between members may be chance. Against 183 pKa values of complexes and oxoacids that were measured, or follow from measured constants, ωB97M-V's values with 12 outer waters were 1.6 powers of ten off on average (26% of their mean size), with a mean error of −0.3. The other methods' average misses were: PBE0-D3(BJ) 2.2, r²SCAN-D4 2.6, CCSD(T) 2.1 (on 81). Between like-charged cases that differ only in the ion or the ligand, the 1548 changes were off by 55% of their measured mean size, and 90% of the 1221 of a power of ten or more had the right sign. Within one oxidation state, the 563 changes were off by 80% of their measured mean size, and 85% of the 362 of a power of ten or more had the right sign. The check of ωB97M-V, whose marks were 2 powers of ten, 50% and 85%, was missed. "], "members": [{"member": "q = +1", "note": "[Mg(HSO₄)(H₂O)₅]⁺ ⇌ [Mg(SO₄)(H₂O)₅] + H⁺.", "ωB97M-V": 0.0, "PBE0-D3(BJ)": -0.3, "r²SCAN-D4": -0.9}, {"member": "q = 0", "note": "[Mg(SO₄)(H₂O)₅] ⇌ [Mg(SO₄)(OH)(H₂O)₄]⁻ + H⁺.", "ωB97M-V": 9.9, "PBE0-D3(BJ)": 9.5, "r²SCAN-D4": 8.5}], "agreement": {"margin": 0.5, "all methods": {"on_each_member's_sign": {"agree": 1, "disagree": 0, "too_close_to_tell": 1}, "on_each_pair's_order": {"agree": 1, "disagree": 0}}, "PBE0-D3(BJ) against ωB97M-V": {"on_each_member's_sign": {"agree": 1, "disagree": 0, "too_close_to_tell": 1}, "on_each_pair's_order": {"agree": 1, "disagree": 0}, "mean_difference": -0.35, "mean_absolute_difference_as_percent_of_the_mean_size": 7.1, "mean_absolute_difference_in_changes_between_members_as_percent_of_their_mean_size": 1.0}, "r²SCAN-D4 against ωB97M-V": {"on_each_member's_sign": {"agree": 1, "disagree": 0, "too_close_to_tell": 1}, "on_each_pair's_order": {"agree": 1, "disagree": 0}, "mean_difference": -1.15, "mean_absolute_difference_as_percent_of_the_mean_size": 23.2, "mean_absolute_difference_in_changes_between_members_as_percent_of_their_mean_size": 5.1}}}, {"quantity": "pKa, with no outer waters", "methods_and_checks": ["Single points in def2-TZVPD and SMD water, with any CCSD(T) in a local approximation (DLPNO) and near its basis limit, on B3LYP-D4's structures and vibrations of the lowest forms that a learned potential proposed, at 25 °C. Each species' form was chosen by ωB97M-V, allowing for outer waters, and so needn't be its lowest without them, or in another method. Against 184 pKa values of complexes and oxoacids that were measured, or follow from measured constants, ωB97M-V's values with no outer waters were 3.7 powers of ten off on average (61% of their mean size), with a mean error of −1.6. The other methods' average misses were: PBE0-D3(BJ) 3.7, r²SCAN-D4 3.6, LC-ωPBE-D3(BJ) 3.8, CCSD(T) 4.3 (on 98). Between like-charged cases that differ only in the ion or the ligand, the 1583 changes were off by 91% of their measured mean size, and 87% of the 1256 of a power of ten or more had the right sign. Within one oxidation state, the 564 changes were off by 118% of their measured mean size, and 85% of the 363 of a power of ten or more had the right sign. The check of ωB97M-V, whose marks were 2 powers of ten, 50% and 85%, was missed. "], "members": [{"member": "q = +1", "note": "[Mg(HSO₄)(H₂O)₅]⁺ ⇌ [Mg(SO₄)(H₂O)₅] + H⁺.", "ωB97M-V": -3.0, "PBE0-D3(BJ)": -0.4, "r²SCAN-D4": -1.3, "LC-ωPBE-D3(BJ)": -0.6}, {"member": "q = 0", "note": "[Mg(SO₄)(H₂O)₅] ⇌ [Mg(SO₄)(OH)(H₂O)₄]⁻ + H⁺.", "ωB97M-V": 13.4, "PBE0-D3(BJ)": 16.0, "r²SCAN-D4": 14.7, "LC-ωPBE-D3(BJ)": 16.2}], "agreement": {"margin": 0.5, "all methods": {"on_each_member's_sign": {"agree": 1, "disagree": 0, "too_close_to_tell": 1}, "on_each_pair's_order": {"agree": 1, "disagree": 0}}, "PBE0-D3(BJ) against ωB97M-V": {"on_each_member's_sign": {"agree": 1, "disagree": 0, "too_close_to_tell": 1}, "on_each_pair's_order": {"agree": 1, "disagree": 0}, "mean_difference": 2.6, "mean_absolute_difference_as_percent_of_the_mean_size": 31.7, "mean_absolute_difference_in_changes_between_members_as_percent_of_their_mean_size": 0.0}, "r²SCAN-D4 against ωB97M-V": {"on_each_member's_sign": {"agree": 2, "disagree": 0}, "on_each_pair's_order": {"agree": 1, "disagree": 0}, "mean_difference": 1.5, "mean_absolute_difference_as_percent_of_the_mean_size": 18.3, "mean_absolute_difference_in_changes_between_members_as_percent_of_their_mean_size": 2.4}, "LC-ωPBE-D3(BJ) against ωB97M-V": {"on_each_member's_sign": {"agree": 2, "disagree": 0}, "on_each_pair's_order": {"agree": 1, "disagree": 0}, "mean_difference": 2.6, "mean_absolute_difference_as_percent_of_the_mean_size": 31.7, "mean_absolute_difference_in_changes_between_members_as_percent_of_their_mean_size": 2.4}}}]}